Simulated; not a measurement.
{"formula": "Al2O3", "crystal": "Al2O3", "space_group": "R-3c", "property": "how much a point defect lowers the lattice thermal conductivity", "of": {"defect": "Si between the atoms", "charge": 2, "unpaired_electrons": 0, "masses_amu": {"Si": 28.1}, "1e20_per_cm3_as_percent_of_the_atoms": 0.085}, "series": ["Defects between the atoms in Al2O3, at a charge of +2, as scatterers of heat", "Si between the atoms in Al2O3, at each charge, as a scatterer of heat", "Si between the atoms in different crystals, at a charge of +2, as a scatterer of heat"], "method": {"programs": "VASP 6.6.1 for the forces, phono3py 4.13 for three-phonon scattering and the Boltzmann equation, FourPhonon 1.3 for four-phonon scattering, and our own scripts for the sum over the three lowest branches, isotope scattering (by Tamura's formula), relaxations, force constants and T-matrix", "steps": ["The defect's spin and starting structure were taken from a separate search of ours in VASP, among several structures. By that search's energies in r²SCAN, set against HSE06's band edges, this is its stable charge for Fermi levels from 4.67 to 6.08 eV above the valence-band top, in a gap of 8.11 eV.", "It was relaxed in r²SCAN in supercells of 80 and 160 sites, and from r²SCAN's structure in HSE06 and in PBEsol in 80, each at that method's own lattice constants, in a uniform background charge. Its distances and stretching constants are given for the large supercell in r²SCAN, and for the small one in the other two.", "In each of those, force constants were calculated for the guest and its first neighbours, and for any far-moved or spin-bearing atoms and their neighbours, by moves of ±0.02 Å, with symmetry used for equivalent atoms. In r²SCAN's small supercell that was done for the nearest 21 atoms, out to about the second neighbours, and every method takes the outer ones' part from there. In r²SCAN's large supercell it was also done for 18 atoms at the ends of the bonds beyond those that the strain weakens most, and every method takes their part from there. HSE06 and PBEsol take the change from the small supercell to the large one from r²SCAN. Further out, to about 8 Å, the change in the force constants comes from the defect's strain and the pure crystal's third-order constants.", "Each phonon's rate of scattering is the T-matrix's, which holds to all orders for one defect in an endless crystal (after Mingo and others, 2010). It's averaged over the defect's orientations, multiplied by the concentration, and added to the phonon's other rates. A rate that is given for a frequency is a weighted mean over the phonons within about 12% of it, each scaled to it as the fourth power (or within about 20% and as the square, for the pure crystal's). So near a sharp resonance it can be far from the rate at that very frequency. Mass and bonds interfere, so their separate parts don't add up to the whole. A resonance here is a frequency at which one scattering channel's phase shift rises through an odd multiple of π/2, where that channel scatters as strongly as it can. It may be sharp or very broad, and is counted only if the shift goes on by at least 0.1π before it falls back. The shifts are found with the crystal's spectrum smoothed over about 0.2% of its highest frequency, so a resonance that needs a sharper feature of that spectrum, such as a flat band's edge, isn't counted. In 200 tests on coarser grids of frequencies and wavevectors, 96% gave the same result within 3%. In the others the lowest resonance moved by up to 60%, or was found on only one grid.", "The pure crystal was relaxed in each method, at 0 K and with no thermal expansion. HSE06's was relaxed in r²SCAN with the hybrid's change in the forces and stress added, as found in a supercell of 80 atoms.", "Its harmonic force constants come from moving each atom by ±0.02 Å, in r²SCAN in a supercell of 160 atoms. HSE06's and PBEsol's are those, plus the method's own difference from r²SCAN in 80 atoms. Each supercell has one k-point, away from Γ, and a cutoff of 420 eV. The dipoles' long-range part has VASP's Born charges in PBEsol, and the electronic permittivity in r²SCAN from our DFT code. It's multiplied by 1.01 in HSE06 and 0.92 in PBEsol, as fitted to their distant force constants.", "Its third- and fourth-order constants were fitted to the forces in small, randomly shaken supercells, in r²SCAN and in PBEsol. HSE06 has no fit of its own. It takes r²SCAN's, with the third order multiplied by 0.99, the ratio of the two methods' cubic forces in one shaken supercell.", "The conductivity is the lattice's alone, with three-phonon, four-phonon and natural isotope scattering, and is a mean over directions unless one is named. Relaxation times were summed over a mesh of 2,535 wavevectors, except in the three lowest branches, which our own script summed over 6,000 distinct ones that crowd towards Γ. There the three- and four-phonon rates are interpolated, with the three-phonon ones near Γ calculated on meshes two and four times as fine. For longer waves than were calculated, both are taken to fall as the square of the frequency. What the full solution of the Boltzmann equation adds to the relaxation times' result was taken from a mesh of 441 wavevectors, and the tunnelling between branches was added."], "known_error": "This method missed our pass mark against measurements at 300 K. For 11 impurities that give few free carriers, r²SCAN's added thermal resistivity is typically off by a factor of 1.6, either way, where the mark was 1.5. The worst three are off by 2.5 to 3, and the conductivity itself typically by 22%. Of 21 pairs of their samples that differ clearly, 15 are in the right order. A twelfth impurity gave no result. No oxide or interstitial is in that check. It's much worse for dopants that give free carriers. For five in Si, 3C-SiC and GaN, the measured added resistivity is typically four times r²SCAN's, and can be far more, probably because the carriers' own scattering is left out. So these values aren't those of a crystal with that many free carriers. The change in the force constants is cut off beyond the nearest atoms, in every method alike. Against r²SCAN's own forces for a frozen sound wave, on ten dopants, that put the bonds' part of the scattering off by about 10% in the middle of the acoustic band, and by a typical factor of 1.5 (2.7 at worst) at the lowest frequencies tested, either way. Against published calculations of 12 defects, r²SCAN's added resistivity is within 40% for nine. For three shallow dopants it's about two to four times smaller than theirs, which we haven't explained."}, "results": {"r²SCAN": {"mean_conductivity_at_300_K_without_free_carriers_W_per_m_K": {"pure": 38.8, "1e17 per cm³": 38.8, "1e18 per cm³": 38.5, "1e19 per cm³": 35.9, "1e20 per cm³": 24.6, "1e21 per cm³": 11.2}, "defects_per_cm3_that_lower_it_by": {"a tenth": 1.4e+19, "half": 2.2e+20}, "with_1e20_defects_per_cm3": {"fall_at_300_K_percent": 37, "added_thermal_resistivity_at_300_K_m_K_per_kW": 15, "conductivity_at_300_K_with_part_of_the_scattering_W_per_m_K": {"the change of the bonds alone, as if the guest had no mass": 24.9}, "other_conductivities_W_per_m_K": {"across c, at 300 K": {"pure": 38.9, "with_defects": 24.8}, "along c, at 300 K": {"pure": 38.7, "with_defects": 24.0}, "at 200 K": {"pure": 76.0, "with_defects": 38.4}, "at 400 K": {"pure": 26.5, "with_defects": 18.9}, "at 600 K": {"pure": 16.7, "with_defects": 13.5}, "with boundaries that limit free paths to 20 nm, at 300 K": {"pure": 13.3, "with_defects": 9.26}, "with boundaries that limit free paths to 100 nm, at 300 K": {"pure": 22.5, "with_defects": 13.6}, "with boundaries that limit free paths to 1000 nm, at 300 K": {"pure": 32.2, "with_defects": 19.0}}, "below_which_half_of_the_heat_is_carried_by_relaxation_times_at_300_K": {"frequency_THz": {"pure": 5.1}, "free_path_nm": {"pure": 53}}, "mean_scattering_rates_of_phonons_at_300_K_per_ns": {"2 THz": {"by_the_defects": 3.3, "by_their_bonds_alone": 3.2, "in_the_pure_crystal": 33}, "3 THz": {"by_the_defects": 21, "by_their_bonds_alone": 19, "in_the_pure_crystal": 75}, "4 THz": {"by_the_defects": 120, "by_their_bonds_alone": 99, "in_the_pure_crystal": 130}, "6 THz": {"by_the_defects": 360, "by_their_bonds_alone": 360, "in_the_pure_crystal": 260}, "8 THz": {"by_the_defects": 320, "by_their_bonds_alone": 310, "in_the_pure_crystal": 360}, "12 THz": {"by_the_defects": 280, "by_their_bonds_alone": 280, "in_the_pure_crystal": 350}}}, "lowest_resonance": {"frequency_THz": 4.9}, "the_guest's_neighbours": [{"to": "3 O", "distance_Å": 1.66, "stretching_constant_eV_per_Å2": 21.3}, {"to": "1 Al", "distance_Å": 2.19, "stretching_constant_eV_per_Å2": 19.5}], "principal_stiffnesses_against_moving_that_atom_alone_eV_per_Å2": {"Si": [39.7, 39.7, 39.7]}}, "HSE06": {"mean_conductivity_at_300_K_without_free_carriers_W_per_m_K": {"pure": 36.7, "1e17 per cm³": 36.6, "1e18 per cm³": 36.4, "1e19 per cm³": 34.0, "1e20 per cm³": 23.5, "1e21 per cm³": 10.7}, "defects_per_cm3_that_lower_it_by": {"a tenth": 1.5e+19, "half": 2.3e+20}, "with_1e20_defects_per_cm3": {"fall_at_300_K_percent": 36, "added_thermal_resistivity_at_300_K_m_K_per_kW": 15, "conductivity_at_300_K_with_part_of_the_scattering_W_per_m_K": {"the change of the bonds alone, as if the guest had no mass": 23.8}, "other_conductivities_W_per_m_K": {"across c, at 300 K": {"pure": 36.7, "with_defects": 23.7}, "along c, at 300 K": {"pure": 36.6, "with_defects": 23.0}, "at 200 K": {"pure": 71.3, "with_defects": 36.5}, "at 400 K": {"pure": 25.2, "with_defects": 18.1}, "at 600 K": {"pure": 15.9, "with_defects": 12.9}, "with boundaries that limit free paths to 20 nm, at 300 K": {"pure": 12.9, "with_defects": 9.05}, "with boundaries that limit free paths to 100 nm, at 300 K": {"pure": 21.5, "with_defects": 13.2}, "with boundaries that limit free paths to 1000 nm, at 300 K": {"pure": 30.5, "with_defects": 18.3}}, "below_which_half_of_the_heat_is_carried_by_relaxation_times_at_300_K": {"frequency_THz": {"pure": 5.1}, "free_path_nm": {"pure": 51}}, "mean_scattering_rates_of_phonons_at_300_K_per_ns": {"2 THz": {"by_the_defects": 3.6, "by_their_bonds_alone": 3.5, "in_the_pure_crystal": 35}, "3 THz": {"by_the_defects": 23, "by_their_bonds_alone": 22, "in_the_pure_crystal": 80}, "4 THz": {"by_the_defects": 140, "by_their_bonds_alone": 120, "in_the_pure_crystal": 140}, "6 THz": {"by_the_defects": 370, "by_their_bonds_alone": 360, "in_the_pure_crystal": 280}, "8 THz": {"by_the_defects": 320, "by_their_bonds_alone": 310, "in_the_pure_crystal": 380}, "12 THz": {"by_the_defects": 280, "by_their_bonds_alone": 280, "in_the_pure_crystal": 380}}}, "lowest_resonance": {"frequency_THz": 4.8}, "the_guest's_neighbours": [{"to": "3 O", "distance_Å": 1.66, "stretching_constant_eV_per_Å2": 21.5}, {"to": "1 Al", "distance_Å": 2.19, "stretching_constant_eV_per_Å2": 19.8}], "principal_stiffnesses_against_moving_that_atom_alone_eV_per_Å2": {"Si": [39.7, 40.2, 40.2]}}, "PBEsol": {"mean_conductivity_at_300_K_without_free_carriers_W_per_m_K": {"pure": 35.9, "1e17 per cm³": 35.9, "1e18 per cm³": 35.6, "1e19 per cm³": 33.3, "1e20 per cm³": 22.9, "1e21 per cm³": 10.5}, "defects_per_cm3_that_lower_it_by": {"a tenth": 1.4e+19, "half": 2.2e+20}, "with_1e20_defects_per_cm3": {"fall_at_300_K_percent": 36, "added_thermal_resistivity_at_300_K_m_K_per_kW": 16, "conductivity_at_300_K_with_part_of_the_scattering_W_per_m_K": {"the change of the bonds alone, as if the guest had no mass": 23.1}, "other_conductivities_W_per_m_K": {"across c, at 300 K": {"pure": 36.1, "with_defects": 23.2}, "along c, at 300 K": {"pure": 35.5, "with_defects": 22.2}, "at 200 K": {"pure": 69.5, "with_defects": 35.4}, "at 400 K": {"pure": 24.7, "with_defects": 17.7}, "at 600 K": {"pure": 15.6, "with_defects": 12.6}, "with boundaries that limit free paths to 20 nm, at 300 K": {"pure": 12.7, "with_defects": 8.87}, "with boundaries that limit free paths to 100 nm, at 300 K": {"pure": 21.2, "with_defects": 12.9}, "with boundaries that limit free paths to 1000 nm, at 300 K": {"pure": 29.9, "with_defects": 17.9}}, "below_which_half_of_the_heat_is_carried_by_relaxation_times_at_300_K": {"frequency_THz": {"pure": 5.0}, "free_path_nm": {"pure": 49}}, "mean_scattering_rates_of_phonons_at_300_K_per_ns": {"2 THz": {"by_the_defects": 3.8, "by_their_bonds_alone": 3.7, "in_the_pure_crystal": 36}, "3 THz": {"by_the_defects": 26, "by_their_bonds_alone": 24, "in_the_pure_crystal": 81}, "4 THz": {"by_the_defects": 170, "by_their_bonds_alone": 150, "in_the_pure_crystal": 140}, "6 THz": {"by_the_defects": 370, "by_their_bonds_alone": 350, "in_the_pure_crystal": 280}, "8 THz": {"by_the_defects": 320, "by_their_bonds_alone": 300, "in_the_pure_crystal": 360}, "12 THz": {"by_the_defects": 270, "by_their_bonds_alone": 280, "in_the_pure_crystal": 380}}}, "lowest_resonance": {"frequency_THz": 4.7}, "the_guest's_neighbours": [{"to": "3 O", "distance_Å": 1.68, "stretching_constant_eV_per_Å2": 19.5}, {"to": "1 Al", "distance_Å": 2.21, "stretching_constant_eV_per_Å2": 18.0}], "principal_stiffnesses_against_moving_that_atom_alone_eV_per_Å2": {"Si": [36.0, 36.4, 36.4]}}}, "agreement": "At 300 K, 1e20 of these defects per cm³ lower the mean conductivity by 37% in r²SCAN, 36% in HSE06 and 36% in PBEsol. So the methods agree closely on the added resistivity, whose largest value is 1.06 times the smallest. The lowest resonance is at 4.9 THz in r²SCAN, 4.8 THz in HSE06 and 4.7 THz in PBEsol.", "structure": {"host": {"cell_in_Å": {"r²SCAN": {"a": 4.754, "c": 12.98}, "HSE06": {"a": 4.751, "c": 12.973}, "PBEsol": {"a": 4.773, "c": 13.008}}, "sites_in_r²SCAN": [["Al", "12c", 0.0, 0.0, 0.1482], ["O", "18e", 0.3063, 0.0, 0.25]], "starting_structure": "a measured one from the Crystallography Open Database"}, "the_guest's_place_in_r²SCAN_as_fractions_of_the_cell": [0.0, 0.0, 0.222], "nearby_atoms_in_r²SCAN_in_Å_from_the_guest_with_x_along_a_and_y_in_the_plane_of_a_and_b": [["Si", 0.0, 0.0, 0.0], ["O", -0.72, -1.41, 0.52], ["O", 1.58, 0.08, 0.52], ["O", -0.86, 1.33, 0.52], ["Al", 0.0, 0.0, -2.19], ["O", 1.01, 1.52, -1.95], ["O", -1.82, 0.11, -1.95], ["O", 0.81, -1.63, -1.95], ["Al", 2.4, 1.39, -0.51], ["Al", -2.4, 1.38, -0.51], ["Al", 0.0, -2.77, -0.51], ["Al", -0.01, 2.74, 1.26], ["Al", 2.38, -1.37, 1.26], ["Al", -2.37, -1.38, 1.26], ["O", 0.75, 1.51, 2.61], ["O", 0.93, -1.41, 2.61], ["O", -1.69, -0.1, 2.61]]}, "notes": {"on all the methods": ["These values are for this defect alone, spread at random, with no clusters or precipitates. The higher concentrations may be far more than the crystal can dissolve.", "A charged defect comes with free carriers or with other defects that balance its charge, and their own scattering is left out, as is any heat that carriers conduct. For a shallow dopant, the free carriers can scatter more than the dopant does.", "The charge's pull on the ions is included only within the supercell. In 16 tests in r²SCAN, carrying it on to 11 Å by Coulomb's law typically raised the added resistivity by about 10% (from −4 to +21%), so it's probably a little low here, unless other charges screen that pull. The rates at the lowest frequencies typically rose by half, and at most nearly threefold, while some others fell. In 56 more tests it moved the lowest resonance by over 10% in about a tenth, and at most by a factor of two.", "Spin–orbit coupling is left out.", "In r²SCAN, the added resistivity at 1e20 per cm³ changes by 0.3% without the finest mesh of wavevectors, by relaxation times, and by 0.45% if the second neighbours' own force constants come from the strain alone.", "One of the pure crystal's shear moduli can be found from its long waves in two ways, which elasticity requires to agree. As speeds of sound, they differ by 7% in r²SCAN, probably from errors in the supercell's most distant force constants. ", "The pure crystal's own force constants and scattering rates were calculated once beforehand, in 304 core-hours, which the runs below leave out.", "VASP prints its BRMIX warning once in a charged cell's first, rough run, since that starts from neutral atoms' density. That one is harmless."]}, "run_times": ["r²SCAN relaxation in VASP, 3 runs (81 to 161 atoms): 274 to 1,578 s each on 16 vCPUs (Intel Xeon).", "r²SCAN force constants in VASP, 8 runs (81 to 161 atoms): 1,278 to 3,210 s each on 16 vCPUs (AMD EPYC, Intel Xeon).", "the change in the force constants, and the supercell's stability, 10 runs: 1 to 3 s each on 4 vCPUs (AMD EPYC, Intel Xeon).", "the T-matrix, and the Boltzmann equation in phono3py, 3 runs: 250 to 357 s each on 16 vCPUs (AMD EPYC, Intel Xeon).", "the scattering's phase shifts, for any resonances, 3 runs: 98 to 124 s each on 16 vCPUs (AMD EPYC).", "HSE06 relaxation in VASP (81 atoms): 735 s on 16 vCPUs (AMD EPYC).", "HSE06 force constants in VASP, 3 runs (81 atoms): 835 to 3,677 s each on 16 vCPUs (AMD EPYC, Intel Xeon).", "PBEsol relaxation in VASP (81 atoms): 162 s on 16 vCPUs (AMD EPYC).", "PBEsol force constants in VASP (81 atoms): 1,174 s on 16 vCPUs (AMD EPYC)."]}